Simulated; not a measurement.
{"formula": "CdF4", "space_group": "C2/m", "property": "relaxed structure and formation energy", "method": {"name": "r²SCAN+rVV10", "program": "dft", "known_error": "On layered crystals in our tests, it missed measured formation enthalpies by 0.08 eV per atom and volumes by 1.9% on average; but in 131 F-rich crystals, r²SCAN+rVV10, mostly without a U, made every volume smaller than the measured one, by 6% on average. Its competing phases and elements may have used any of our builds. Put on one zero, their energies agreed within 0.13 meV per atom in nine of ten, but about one magnetic run in fifty ended in another state."}, "notes": ["The hull is built from a list of measured and predicted phases of these elements, in the same method. Most of those were relaxed by a learned potential and then loosely by DFT, which in a few left the potential's cell as it was.", "A label such as F1 counts that element's sites, in the structure's order.", "The formation energy is relative to hcp Cd and F₂ molecules.", "Our list of phases has no other structure of this formula, so none was compared.", "The gap of a halide in r²SCAN+rVV10 is typically 25 to 35% too narrow, by our tests."], "values": {"formation_energy_eV_per_atom": -1.476, "energy_above_hull_meV_per_atom": 79, "cohesive_energy_eV_per_atom": 2.45, "band_gap_eV": 3.36, "gap_is_direct": false, "least_direct_gap_eV": 3.43, "density_g_per_cm3": 4.77, "volume_Å3_per_atom": 13.12, "magnetic_order": "none", "dimensions_of_bonding": 2, "is_polar": false, "nearest_neighbours_Å": {"F–F": 1.42, "Cd–F": 2.24}, "neighbours": {"Cd": "6 F (4 at 2.24 and 2 at 2.27 Å)", "F1": "3 Cd (2 at 2.24 and 1 at 2.27 Å)", "F2": "1 F at 1.42 Å"}, "shortest_distances_of_other_pairs_Å": {"Cd–Cd": 3.52}, "lowest_mixture_of_other_formulas": [{"formula": "CdF2", "space_group": "Fm-3m", "share_of_atoms": 0.6, "formation_energy_eV_per_atom": -2.529, "structure_is_from": "the Materials Project"}, {"formula": "F2", "space_group": "Cmce", "share_of_atoms": 0.4, "formation_energy_eV_per_atom": -0.092, "structure_is_from": "the Materials Project"}], "energy_above_that_mixture_meV_per_atom": 79}, "structure": {"cell": {"a": 6.274, "b": 3.522, "c": 6.404, "beta": 111.97}, "sites": [["Cd", "2a", 0, 0, 0], ["F", "4i", 0.2733, 0, 0.8475], ["F", "4i", 0.4307, 0, 0.5658]], "relaxed_in": "r²SCAN+rVV10", "before_relaxation": {"source": "a calculated one from the Alexandria database", "space_group": "C2/m", "cell": {"a": 6.285, "b": 3.579, "c": 7.287, "beta": 101.04}, "sites": [["Cd", "2a", 0, 0, 0], ["F", "4i", 0.3044, 0, 0.8671], ["F", "4i", 0.4473, 0, 0.5803]]}}, "notes_on_the_results": {"notes": ["DFT reaches this structure both by itself and after a learned potential has taken the relaxation's first steps. No distortion of lower symmetry was looked for, except any that an order of spins or orbitals brings, so the crystal may be unstable against one.", "Through its 6 F, Cd shares edges with 6 Cd.", "The strongest bonds, judged by their lengths, form layers and separate F₂ groups, and the shortest contact between those is F–F at 2.36 Å.", "No moments survive from a start with parallel spins.", "The band gap is indirect, from the zone-boundary point k = (1, 0, 0) to the zone-boundary point k = (0, 0, 0.5). The least direct gap lies at the zone-boundary point k = (0, 0, 0.5). Here k is in the reciprocal axes of the conventional cell."]}, "run_times": {"relaxation_and_ground_state": ["The learned potential PET-MAD, first guess at the structure, which DFT may not use (5 atoms): 12 s on 4 vCPUs (AMD EPYC).", "r²SCAN+rVV10 single point, 2 runs (5 atoms, spin-polarised): 10 s (147 k-points) and 12 s (128 k-points) on 4 vCPUs (Intel Xeon).", "r²SCAN+rVV10 relaxation, 3 runs (5 atoms): from 7 s (98 k-points, 3 steps) to 17 s (72 k-points, 11 steps) on 4 vCPUs (Intel Xeon), summing to 38 s.", "r²SCAN+rVV10 relaxation (5 atoms, 576 k-points, 2 steps): 5 s on 16 vCPUs (Intel Xeon).", "r²SCAN+rVV10 single point with band energies, 2 runs (5 atoms, 147 k-points): 8 s (bands at 39 k-points) and 10 s (bands at 238 k-points) on 4 vCPUs (Intel Xeon).", "Together these used 7.3 vCPU-minutes."]}}